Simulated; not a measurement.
{"formula": "Ba2Ag3GaGe4", "space_group": "P-4m2", "property": "orbital make-up of the electronic states", "method": {"name": "r²SCAN, with Löwdin's projections of the states", "program": "our DFT code", "known_error": "In our tests on 61 crystals, our DFT code and VASP agreed within 0.05 eV on a centre and 1 point on a share nine times in ten, but another choice of orbitals often changes a share by 10 to 60% of itself, and typically moves a centre by 0.1 eV, or by 0.3 for an early metal's d and 0.7 for a metal's p."}, "notes": ["Our DFT code projects the states on free atoms' orbitals, made orthogonal by Löwdin's method, and our own script averages over energy, so counts and shares are approximate.", "A shell's centre is the mean energy of the middle 80% of its filled states, over all its element's atoms, and its marks are the means around their 10% and 90% points. Its count includes its share of the bonds, so a formally empty shell has one too.", "Energies are from the Fermi level, and states are counted down to −12 eV, or −17 for Ba 5p, Ga 4s, Ga 4p, Ge 4s and Ge 4p. A shell may have gaps between its marks, so its centre is a mean and needn't be a level. Weight in a distant band can pull a mark far out, and the centre too.", "Densities of states are of both spins, and are converged to about 5%, except beside narrow peaks and in dips. Those at the Fermi level are averaged over about 0.1 eV, so beside a steep edge they take in its tail.", "The rest of the states lies in shells that aren't named, such as most elements' outer s, or in no orbital, as between the atoms. Most metals' empty p shells aren't projected on, so their neighbours' counts and shares take in part of that weight.", "The empty d shell of Ba is projected on for the shares, and not for the counts.", "The d shell of Ba is wide enough to take in part of the neighbours' states, so its weight at the Fermi level can be too high.", "These states are calculated without spin–orbit coupling, which would split Ba 5p."], "values": {"filled_shells": {"Ba 5p": {"electrons_per_atom": 6.0, "centre_eV": -13.48, "lower_mark_eV": -13.6, "upper_mark_eV": -12.6}, "Ag 4d": {"electrons_per_atom": 9.8, "centre_eV": -5.1, "lower_mark_eV": -5.8, "upper_mark_eV": -4.0}, "Ga 4s": {"electrons_per_atom": 1.2, "centre_eV": -6.36, "lower_mark_eV": -9.8, "upper_mark_eV": -2.6}, "Ga 4p": {"electrons_per_atom": 2.2, "centre_eV": -3.91, "lower_mark_eV": -9.6, "upper_mark_eV": -1.0}, "Ge 4s": {"electrons_per_atom": 1.6, "centre_eV": -8.19, "lower_mark_eV": -10.0, "upper_mark_eV": -2.9}, "Ge 4p": {"electrons_per_atom": 3.2, "centre_eV": -2.5, "lower_mark_eV": -6.4, "upper_mark_eV": -0.4}}, "states_at_the_fermi_level_per_eV_per_atom": 0.42, "mean_states_per_eV_per_atom_in_ranges_from_the_fermi_level": {"−1.5 to 0 eV": 0.5, "−0.3 to 0 eV": 0.44, "0 to 0.3 eV": 0.33, "0 to 1.5 eV": 0.27}, "shares_at_the_fermi_level_percent": {"Ge 4p": 56, "Ba 5d": 18, "Ag 4d": 8, "Ge 4s": 4, "Ga 4p": 4, "Ga 4s": 2, "the rest": 7}, "states_at_the_fermi_level_per_eV_per_atom_of_its_element": {"Ba 5d": 0.39, "Ag 4d": 0.11, "Ga 4s": 0.091, "Ga 4p": 0.16, "Ge 4s": 0.045, "Ge 4p": 0.59}}, "structure": {"cell": {"a": 4.556, "c": 11.07}, "sites": [["Ba", "2g", 0, 0.5, 0.2486], ["Ag", "1a", 0, 0, 0], ["Ag", "2g", 0, 0.5, 0.6281], ["Ga", "1b", 0.5, 0.5, 0], ["Ge", "1c", 0.5, 0.5, 0.5], ["Ge", "1d", 0, 0, 0.5], ["Ge", "2g", 0, 0.5, 0.8693]], "relaxed_in": "r²SCAN", "starting_structure": "a calculated one from the Alexandria database"}, "ground_state": {"method": "r²SCAN", "program": "our DFT code", "energy_above_hull_meV_per_atom": 71, "magnetic_order": "none"}, "notes_on_the_results": {"notes": ["Within 1.5 eV of the Fermi level the density of states, per eV and atom and averaged over about 0.1 eV, is highest (0.60) at −1.00 eV. It stays above half of that from −2.83 to +0.42 eV, which reaches beyond those 1.5 eV. Within 1.5 eV of the Fermi level it is lowest (0.20) at +1.20 eV."]}, "run_times": {"this_property": ["Our DFT code, r²SCAN single point with density of states, 2 runs (10 atoms, 256 k-points, 1,350-point k-mesh for the density of states): 34 to 60 s each on 16 vCPUs.", "Of these, the runs added for the analysis of the shells (methods run: r²SCAN) used 9.1 vCPU-minutes.", "Of these, the runs added for the analysis of the Fermi level (methods run: r²SCAN) used 16 vCPU-minutes.", "A calculation may also rest on runs that weren't added for it."]}}